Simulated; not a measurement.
{"formula": "LaPt2Cu", "space_group": "R-3m", "property": "electric field gradients and quadrupole couplings", "method": {"name": "r²SCAN", "program": "dft", "known_error": "These runs use's own PAW data, which differ from the ground state's."}, "notes": ["The gradients are for atoms at rest. Vzz is the tensor's principal value of largest size. A coupling is the size of eQVzz/h, for the isotope's tabulated quadrupole moment Q (Stone, IAEA, INDC(NDS)-0833, 2021). A site's number counts its element's sites in the structure's order.", "Spin–orbit coupling is left out, which can move the gradients at and beside Pt. In our tests it moved some heavy elements' by next to nothing, and Bi's in Bi₂Se₃ by over half.", "We haven't compared a gradient at Pt with measurement, so the known error doesn't cover it."], "structure": {"cell": {"a": 5.511, "c": 25.142}, "sites": [["La", "3a", 0, 0, 0], ["La", "6c", 0, 0, 0.1396], ["Pt", "18h", 0.1665, 0.8335, 0.2513], ["Cu", "3b", 0, 0, 0.5], ["Cu", "6c", 0, 0, 0.3329]], "relaxed_in": "r²SCAN", "starting_structure": "a calculated one from the Alexandria database"}, "values": {"sites": {"La1": {"Vzz_1e21_V_per_m2": 14.0, "asymmetry": 0.0, "isotope": "139La", "quadrupole_coupling_size_MHz": 70.0, "highest_NQR_line_MHz": 15.0}, "La2": {"Vzz_1e21_V_per_m2": 0.73, "asymmetry": 0.0, "isotope": "139La", "quadrupole_coupling_size_MHz": 3.66, "highest_NQR_line_MHz": 0.783}, "Pt": {"Vzz_1e21_V_per_m2": -27.4, "asymmetry": 0.07, "Vzz_axis": "at 48° to its shortest bond (to Cu)"}, "Cu1": {"Vzz_1e21_V_per_m2": -4.9, "asymmetry": 0.0, "isotope": "63Cu", "quadrupole_coupling_size_MHz": 26.1, "highest_NQR_line_MHz": 13.0}, "Cu2": {"Vzz_1e21_V_per_m2": -5.16, "asymmetry": 0.0, "isotope": "63Cu", "quadrupole_coupling_size_MHz": 27.5, "highest_NQR_line_MHz": 13.7}}}, "ground_state": {"method": "r²SCAN", "program": "dft", "energy_above_hull_meV_per_atom": 26, "magnetic_order": "none"}, "notes_on_the_results": {"notes": ["Among the atoms of Pt, Vzz lies along 3 different directions.", "By Löwdin's projections in the DFT code, Pt's d orbitals hold 9.03 electrons, and dxy + dx²−y² − (dxz + dyz)/2 − dz² is +0.08, with z along the axis of Vzz. These counts move charge from anions to cations, so they compare only between sites with like neighbours, and to about 0.03 electron. A positive imbalance makes Vzz more positive, but uneven p orbitals, which aren't counted, often outweigh it.", "The gradient at Pt is what is left of large parts that cancel.", "At La1, La2, Cu1 and Cu2, a coarser mesh of k-points may change the gradient by up to a quarter, or by 0.04 × 10²¹ V/m² where it is small."]}, "run_times": {"this_property": ["r²SCAN single point with electric field gradients (12 atoms, 864 k-points): 1.7 min on 4 vCPUs (Intel Xeon).", "r²SCAN single point with electric field gradients on a coarser k-mesh as a check (12 atoms, 500 k-points): 36 s on 4 vCPUs (Intel Xeon).", "r²SCAN single point (12 atoms, 500 k-points): 41 s on 4 vCPUs (AMD EPYC).", "Together these used 12 vCPU-minutes."]}}